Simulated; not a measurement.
{"formula": "Zr2RhZn", "space_group": "P4/mmm", "property": "Bader charges", "method": {"name": "r²SCAN, with Bader's analysis of the density", "program": "our DFT code", "known_error": "In our tests on over 100 crystals, our DFT code's and VASP's mean charges of an element differed by 0.01 e in the median, and by about 0.3 e at most, in perchlorates, where our DFT code's match a calculation with all the electrons."}, "notes": ["A Bader charge is not an oxidation state: in a salt it's usually smaller, and in an alloy it also counts how the atoms share the space.", "Our own script averages the atoms' charges, and gives any maximum of the density on a bond between two like atoms of a non-metal or metalloid to those atoms.", "Electrons between the atoms, as in an electride, count as an atom's unless the density has a maximum there."], "structure": {"cell": {"a": 4.619, "c": 3.38}, "sites": [["Zr", "2e", 0, 0.5, 0.5], ["Rh", "1a", 0, 0, 0], ["Zn", "1c", 0.5, 0.5, 0]], "relaxed_in": "r²SCAN", "starting_structure": "a calculated one from the Alexandria database"}, "values": {"mean_charges_e": {"Zr": 1.4, "Rh": -1.85, "Zn": -0.95}, "mean_basin_volumes_Å3": {"Zr": 14.9, "Rh": 23.8, "Zn": 18.5}}, "ground_state": {"method": "r²SCAN", "program": "our DFT code", "energy_above_hull_meV_per_atom": 75, "magnetic_order": "none"}, "run_times": {"this_property": ["Our DFT code, r²SCAN single point with Bader charges (4 atoms, 2,800 k-points): 26 s on 4 vCPUs (Intel Xeon)."]}}